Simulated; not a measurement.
{"formula": "SnI2", "space_group": "C2/m", "property": "orbital make-up of the electronic states", "method": {"name": "r²SCAN+rVV10, with Löwdin's projections of the states", "program": "our DFT code", "known_error": "In our tests on 61 crystals, our DFT code and VASP agreed within 0.05 eV on a centre and 1 point on a share nine times in ten, but another choice of orbitals often changes a share by 10 to 60% of itself, and typically moves a centre by 0.1 eV, or by 0.3 for an early metal's d and 0.7 for a metal's p."}, "notes": ["Our DFT code projects the states on free atoms' orbitals, made orthogonal by Löwdin's method, and our own script averages over energy, so counts and shares are approximate.", "A shell's centre is the mean energy of the middle 80% of its filled states, over all its element's atoms, and its marks are the means around their 10% and 90% points. Its count includes its share of the bonds, so a formally empty shell has one too.", "Energies are from the valence-band top, and states are counted down to −17 eV. A shell may have gaps between its marks, so its centre is a mean and needn't be a level. Weight in a distant band can pull a mark far out, and the centre too.", "The shares of the highest filled and the lowest empty state are means over any states that are degenerate with them. Those within 0.3 eV can differ, since a flatter band nearby can outweigh that state.", "The rest of the states lies in shells that aren't named, such as most elements' outer s, or in no orbital, as between the atoms.", "These states are calculated without spin–orbit coupling, which would split I 5p and Sn 5p.", "The remaining notes are on the crystal's structure and ground state.", "The gap of a halide in r²SCAN+rVV10 is typically 25 to 35% too narrow, by our tests.", "With spin–orbit coupling a gap in r²SCAN+rVV10 is usually too narrow, so it needn't be nearer the real one than the gap without."], "structure": {"cell": {"a": 14.224, "b": 4.447, "c": 10.924, "beta": 92.15}, "sites": [["Sn", "2a", 0, 0, 0], ["Sn", "4i", 0.267, 0, 0.308], ["I", "4i", 0.0787, 0, 0.7308], ["I", "4i", 0.3528, 0, 0.9224], ["I", "4i", 0.3604, 0, 0.5609]], "relaxed_in": "r²SCAN+rVV10", "starting_structure": "a calculated one from the Materials Project"}, "values": {"filled_shells": {"Sn 5s": {"electrons_per_atom": 2.0, "centre_eV": -5.71, "lower_mark_eV": -8.0, "upper_mark_eV": -0.7}, "Sn 5p": {"electrons_per_atom": 1.7, "centre_eV": null, "lower_mark_eV": null, "upper_mark_eV": -1.7}, "I 5p": {"electrons_per_atom": 5.2, "centre_eV": -2.22, "lower_mark_eV": -4.3, "upper_mark_eV": -0.9}}, "shares_within_0.3_eV_of_the_valence_band_top_percent": {"I 5p": 74, "Sn 5s": 23, "Sn 5p": 2, "the rest": 1}, "shares_within_0.3_eV_of_the_conduction_band_bottom_percent": {"Sn 5p": 74, "I 5p": 13, "Sn 5s": 1, "the rest": 12}, "shares_of_the_highest_filled_state_percent": {"I 5p": 77, "Sn 5s": 22, "Sn 5p": 1, "the rest": 1}, "shares_of_the_lowest_empty_state_percent": {"Sn 5p": 74, "I 5p": 9, "Sn 5s": 1, "the rest": 16}}, "ground_state": {"method": "r²SCAN+rVV10", "program": "our DFT code", "energy_above_hull_meV_per_atom": 0, "magnetic_order": "none"}, "notes_on_the_results": {"notes": ["Part of Sn 5p lies far down, among the s bands, which pull its lower mark down to −11.5 eV, and can pull its centre too, which comes out at −3.79 eV, so neither is given as a value."]}, "run_times": {"this_property": ["Our DFT code, r²SCAN+rVV10 single point with density of states (9 atoms, 108 k-points, 845-point k-mesh for the density of states): 40 s on 16 vCPUs (AMD EPYC)."]}}